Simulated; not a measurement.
{"formula": "C5H9ErN2O8", "space_group": "C222_1", "property": "dielectric response", "method": {"name": "r²SCAN perturbation theory for the field, and r²SCAN+rVV10 finite displacements for the vibrations, at 0 K", "program": "our DFT code", "known_error": "In our tests against measurements, in r²SCAN, electronic permittivities of main-group and closed-shell compounds were typically 4% too high (65 crystals), and static ones under 20 were 4% off (85, mostly measured at room temperature); in oxides with 4f in the core, three electronic ones were within 7% and four static ones under 30 were 1 to 22% off, but no tested crystal was molecular or hydrogen-bonded."}, "notes": ["Harmonic stretches of bonds to H lie several per cent above the real ones.", "Any group that turns in the real crystal, and would add to the static permittivity, is held here in one orientation.", "The indices and the reflectance, at normal incidence, hold well below the gap and above the vibrations, and the polarisability is by Clausius and Mossotti's relation. A single permittivity is a mean over directions, and the single index and the reflectance follow from the mean electronic permittivity. The principal indices are listed lowest first, and the birefringence is their spread.", "Tensors have x along a and y in the plane of a and b, and a Born tensor is that of the atom at its site's listed position, with a row for each direction of the field. An element's sites are numbered in the structure's order.", "The listed frequencies are harmonic, at Γ and transverse, with each degenerate set given once. Stability away from Γ wasn't calculated.", "The static permittivity is for a cell that keeps its shape, so it leaves out any part from a piezoelectric strain.", "The remaining notes are on the crystal's structure and ground state.", "Er is calculated as trivalent, with its 4f electrons held in the core, so their moment and levels are left out. Its PAW file is pslibrary's, regenerated with an added f projector that was set by agreement with VASP.", "The gap in r²SCAN+rVV10 is usually too narrow, but the 4f levels that are left out, above all Pr's and Tb's, can really lie inside a wide gap, and make the real one narrower still."], "caution": "Some of these results are doubtful; see the notes after them.", "structure": {"cell": {"a": 6.579, "b": 18.25, "c": 8.317}, "sites": [["N", "8c", 0.1413, 0.0603, 0.1664], ["H", "4a", 0.7463, 0, 0], ["H", "4b", 0, 0.1532, 0.25], ["H", "4b", 0, 0.8117, 0.25], ["H", "8c", 0.16, 0.0048, 0.1725], ["H", "8c", 0.2034, 0.2092, 0.4449], ["H", "8c", 0.2388, 0.0913, 0.0997], ["Er", "4b", 0, 0.3567, 0.25], ["C", "4a", 0.5785, 0, 0], ["C", "4b", 0, 0.0935, 0.25], ["C", "4b", 0, 0.872, 0.25], ["C", "8c", 0.2322, 0.2558, 0.5265], ["O", "8c", 0.0128, 0.4492, 0.429], ["O", "8c", 0.1664, 0.0959, 0.727], ["O", "8c", 0.1735, 0.318, 0.4821], ["O", "8c", 0.1777, 0.2566, 0.1567]], "relaxed_in": "r²SCAN+rVV10", "starting_structure": "a measured one from the Crystallography Open Database"}, "values": {"static_permittivity": 5.99, "electronic_permittivity": 2.5, "ionic_permittivity": 3.49, "refractive_index": 1.58, "principal_refractive_indices": [1.544, 1.579, 1.617], "birefringence": 0.072, "reflectance_below_the_gap": 0.051, "electronic_polarisability_Å3_per_formula_unit": 19.8, "static_permittivity_tensor": [[6.66, 0, 0], [0, 5.79, 0], [0, 0, 5.53]], "electronic_permittivity_tensor": [[2.49, 0, 0], [0, 2.61, 0], [0, 0, 2.39]], "born_charges_e": [{"site": "N", "mean": -0.97, "tensor": [[-1.13, 0.38, 0.48], [-0.04, -0.82, 0.08], [0.5, -0.28, -0.97]]}, {"site": "H1", "mean": -0.02, "tensor": [[-0.28, 0, 0], [0, 0.06, 0.03], [0, 0.04, 0.14]]}, {"site": "H2", "mean": 0.23, "tensor": [[0.18, 0, -0.03], [0, 0.29, 0], [-0.02, 0, 0.22]]}, {"site": "H3", "mean": -0.01, "tensor": [[0.09, 0, 0.02], [0, -0.25, 0], [0.04, 0, 0.14]]}, {"site": "H4", "mean": 0.49, "tensor": [[0.33, -0.1, 0.06], [-0.05, 0.79, -0.11], [0.06, 0.02, 0.37]]}, {"site": "H5", "mean": -0.02, "tensor": [[0.1, -0.05, -0.08], [-0.01, -0.17, -0.13], [-0.06, -0.16, 0]]}, {"site": "H6", "mean": 0.54, "tensor": [[0.52, 0.19, -0.19], [0.15, 0.59, -0.19], [-0.18, -0.22, 0.52]]}, {"site": "Er", "mean": 4.22, "tensor": [[4.25, 0, 0.24], [0, 4.41, 0], [0.12, 0, 4.0]]}, {"site": "C1", "mean": 1.77, "tensor": [[1.51, 0, 0], [0, 2.57, -1.44], [0, -1.55, 1.22]]}, {"site": "C2", "mean": 0.97, "tensor": [[1.45, 0, -0.93], [0, 0.47, 0], [-1.04, 0, 1.0]]}, {"site": "C3", "mean": 1.55, "tensor": [[3.09, 0, 0.52], [0, 1.23, 0], [0.27, 0, 0.32]]}, {"site": "C4", "mean": 1.59, "tensor": [[0.89, -0.57, 1.0], [-0.65, 1.96, -0.85], [0.98, -0.8, 1.93]]}, {"site": "O1", "mean": -1.61, "tensor": [[-1.12, 0.2, 0.08], [0.67, -2.27, -1.09], [0.41, -1.14, -1.44]]}, {"site": "O2", "mean": -1.46, "tensor": [[-2.52, 0.51, 0.31], [0.04, -1.19, 0.02], [0.14, -0.08, -0.67]]}, {"site": "O3", "mean": -1.45, "tensor": [[-1.01, 0.54, -0.54], [0.41, -1.99, 0.43], [-0.56, 0.82, -1.35]]}, {"site": "O4", "mean": -1.46, "tensor": [[-1.21, 0.31, 0.77], [0.49, -1.27, -0.86], [0.76, -0.42, -1.92]]}], "infrared_active_frequencies_cm-1": [43, 48, 54, 78, 79, 82, 86, 94, 97, 102, 105, 106, 115, 121, 123, 129, 130, 136, 159, 159, 159, 163, 166, 173, 175, 178, 187, 189, 198, 203, 204, 213, 216, 232, 238, 239, 241, 243, 260, 261, 272, 277, 278, 286, 289, 298, 304, 313, 316, 348, 523, 730, 741, 789, 793, 800, 802, 810, 812, 828, 868, 873, 1057, 1060, 1062, 1063, 1064, 1079, 1079, 1084, 1084, 1139, 1149, 1152, 1354, 1354, 1359, 1361, 1381, 1387, 1389, 1391, 1393, 1396, 1401, 1402, 1403, 1416, 1422, 1534, 1550, 1597, 1599, 1602, 1613, 1626, 1627, 1632, 1711, 1719, 1739, 2952, 2952, 2956, 2968, 2999, 3136, 3319, 3321, 3367, 3451, 3452, 3459], "permittivity_that_each_adds": [0.05, 0.02, 0.0, 0.33, 0.02, 0.03, 0.03, 0.03, 0.01, 0.06, 0.0, 0.07, 0.07, 0.0, 0.0, 0.04, 0.0, 0.04, 0.01, 0.27, 0.31, 0.04, 0.16, 0.51, 0.01, 0.09, 0.16, 0.07, 0.04, 0.0, 0.0, 0.17, 0.06, 0.0, 0.02, 0.0, 0.0, 0.0, 0.0, 0.0, 0.01, 0.04, 0.01, 0.09, 0.05, 0.13, 0.06, 0.0, 0.0, 0.0, 0.02, 0.05, 0.0, 0.03, 0.0, 0.0, 0.01, 0.0, 0.01, 0.0, 0.0, 0.0, 0.0, 0.0, 0.0, 0.0, 0.0, 0.0, 0.0, 0.0, 0.0, 0.0, 0.0, 0.0, 0.0, 0.0, 0.0, 0.01, 0.0, 0.01, 0.0, 0.0, 0.0, 0.0, 0.0, 0.0, 0.01, 0.0, 0.01, 0.0, 0.01, 0.0, 0.0, 0.04, 0.0, 0.04, 0.03, 0.03, 0.0, 0.01, 0.01, 0.0, 0.0, 0.0, 0.0, 0.0, 0.0, 0.0, 0.0, 0.0, 0.0, 0.0, 0.01], "other_optical_frequencies_cm-1": [71, 82, 98, 118, 145, 152, 166, 187, 212, 220, 240, 260, 280, 521, 772, 796, 803, 811, 839, 1060, 1141, 1382, 1390, 1397, 1414, 1430, 1604, 1638, 2951, 2968, 3000, 3136, 3366, 3455], "highest_polar_longitudinal_frequency_cm-1": 3478}, "ground_state": {"method": "r²SCAN+rVV10", "program": "our DFT code", "energy_above_hull_meV_per_atom": 123, "magnetic_order_without_4f_moments": "none"}, "notes_on_the_results": {"notes": ["Of the 3.49 that the ions add to the mean permittivity, 0.51 comes from the vibration at 173 cm⁻¹ (kinetic energy 53% O, 19% C and 17% N), 0.33 from that at 78 cm⁻¹ (41% C, 32% H and 21% N) and 0.31 from that at 159 cm⁻¹ (54% O, 18% Er and 14% C). The polar vibrations' mean frequency, weighted by what each adds and taken over inverse squares, is 146 cm⁻¹. That leaves out those under 78 cm⁻¹, which together add only 0.07.", "The lowest optical vibration's kinetic energy is 55% O, 21% N and 11% H, and the highest one's 90% H and 10% N.", "The lowest vibration at Γ, at 43 cm⁻¹, is too near zero to tell whether the crystal would distort."]}, "run_times": {"this_property": ["Our DFT code, r²SCAN+rVV10 finite-difference Γ-point phonons with their ground state (50 atoms, 24 k-points): 74 min on 16 vCPUs (Intel Xeon).", "Our DFT code, r²SCAN DFPT permittivity and Born charges with their ground state (50 atoms, 24 k-points): 3.1 min on 16 vCPUs (Intel Xeon).", "Together these used 21 vCPU-hours."]}}